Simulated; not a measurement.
{"fragment": "CH3OH", "formula": "CH4O", "covered_by": "(EtCp)*, 4 in the cell, or 2.3 a nm²", "abbreviations": {"EtCp": "ethylcyclopentadienyl, C7H9"}, "face": "Mo(110)", "about": "Part of a network of reactions for the thermal atomic layer deposition of Mo on itself. The slab was cut from the crystal at rev-vdW-DF2's lattice (a = 3.149 Å), and is 6.7 Å thick, with its lowest 50% of atoms held. In rev-vdW-DF2's tests of this slab with Cl, CO and an adatom, a finer k-mesh than the energies' moved an energy of adsorption by up to 0.03 eV (1.5%), a wider cell (where the site was the same) by 0.02 eV (0.8%), and more held layers by 0.02 eV (0.9%), where the percentages are of those energies' mean size. ", "method": "Plane-wave PAW DFT in our DFT code. rev-vdW-DF2 made the structures and vibrations, from starts that learned potentials proposed, and r²SCAN+rVV10, optB88-vdW and RPBE are single points on those structures. optB88-vdW is close kin to rev-vdW-DF2, so their agreement shows little. RPBE has no dispersion, so it binds large fragments too weakly, to the slab and to each other. A star marks what is adsorbed. Energies are electronic, with no zero-point energy unless they say so. PET-MAD ran with D3 dispersion. The slab is Mo100, with its lowest 50 atoms held, in a cell of 1.75 nm² by 25 Å, with a dipole correction. Its k-mesh is 2×2 shifted for structures and 3×3 for energies, which are extrapolated from a Gaussian smearing of 0.2 eV. Each energy had a search for lower electronic states. rev-vdW-DF2's also tested for a magnet, and the other methods have spin only where it found one. In a bond or a structure the slab's atoms are marked (s) and the layer's (l), and z is from the slab's highest atom under the layer alone. Atoms count as bonded within 1.22 times the sum of their covalent radii plus 0.1 Å, and hollows of different stacking aren't told apart. Wavenumbers are with the slab held still, so by the reduced mass the stretch of a bond to one of its atoms is too low, by up to about half where that atom is much the lighter. The layer is held still too, so the stretch of a heavy atom's bond to one of its light atoms can be several times too low. The layer's copies are spectators, and whatever the equation names is added to them. Every structure has that same count, which stay whole on the slab but are arranged anew, and its energy is taken against the layer alone, as its own search arranged it, which needn't be the lowest way. What is added can squeeze the spectators into the rest of a small cell, which can cost more than on a wide face at this coverage. Only a metal atom that is added, bare or in a complex, may bond to spectators, and not if one of its ligands is their like. Any other bond to one counts as another species, and so as another step. Whether such a layer would form, or last at a process's temperature, isn't tested here.", "the_layer_alone_in_rev-vdW-DF2": {"copies_by_their_bonds": {"C to 1 Mo; C to 2 Mo (×4)": 3, "C to 1 Mo (×2); C to 2 Mo; C to 3 Mo (×2)": 1}}, "known_errors": ["Against 9 binding energies of H, O and small molecules on Ru, Rh and Ir, derived from measurements, the mean absolute error was 0.33 eV (29% of the mean size) in rev-vdW-DF2, 0.49 (43%) in r²SCAN+rVV10, 0.33 (29%) in optB88-vdW and 0.29 (25%) in RPBE. In rev-vdW-DF2, all of them were too strong. RPBE's error is mostly that of NH₃ and two alkanes, which it binds too weakly or not at all. In rev-vdW-DF2, 7 differences between them of over 0.2 eV (0.61 on average) were 25% off, and 100% had the right sign. So rev-vdW-DF2 missed our pass mark (0.2 eV and 25%, with differences under 50% off and 85% right in sign). Trends between faces are barely tested. No measured case had a halogen, a precursor or a large ligand, or was on Mo or a compound.", "That check is of clean faces. Among spectators only two values were checked, water's binding among O on Ru and CO's barrier to burning among O on Rh (with 0.44 of a layer, against the measured 0.5), and the mean absolute error was 0.18 eV (20% of the mean size) in rev-vdW-DF2, 0.33 (37%) in r²SCAN+rVV10, 0.18 (21%) in optB88-vdW and 0.27 (30%) in RPBE. These are too few for a pass.", "A lower arrangement may exist. A fragment that is no step's reactant has seldom had such a start.", "Of 161 random states and tops on covered faces, a search twice as long from another seed found one lower by over 0.1 eV for 29 (18%), by 1.12 eV at most, and only a higher one for 25. It found one for 1 of the 2 that had none.", "In 14 random cases with no spin in the narrower cells, VASP's r²SCAN+rVV10 gave the saddles' heights over their two ends within 0.008 eV of this program's on average (1.0% of their mean size), and 0.04 eV at worst."], "search": "The learned potential PET-MAD relaxed 73 starts, and then 32 changes to the lowest. Some were set aside, as a spectator broke up (1 start). Another learned potential relaxed the lowest again. DFT relaxed 4 of the proposed structures.", "reaction": "CH3OH(g) → CH3OH*", "its_energy_eV": {"covered": {"rev-vdW-DF2": -0.48, "r²SCAN+rVV10": -0.54, "optB88-vdW": -0.56, "RPBE": 0.13, "range": "0.69 eV, 161% of their mean size (0.08 eV without RPBE)", "signs": "differ, but only by RPBE's"}, "clean": {"rev-vdW-DF2": -0.84, "r²SCAN+rVV10": -0.96, "optB88-vdW": -0.87, "RPBE": -0.27}}, "rise_from_the_clean_face_eV": {"rev-vdW-DF2": 0.36, "r²SCAN+rVV10": 0.43, "optB88-vdW": 0.31, "RPBE": 0.4, "range": "0.12 eV, 32% of their mean size (0.12 eV without RPBE)", "signs": "agree"}, "in_rev-vdW-DF2": {"bonded": "it lies clear of the slab", "bonded_on_the_clean_face": "O to 1 Mo", "bonds_to_the_slab_Å": "none, and the nearest contact is 3.03 Å", "own_bonds_Å": {"C1–H2": 1.1, "C1–H3": 1.1, "C1–H4": 1.11, "C1–O5": 1.43, "O5–H6": 0.99}, "bader_charge_e": -0.07, "bader_charges_e": {"C1": 0.5, "H2": 0.01, "H3": -0.0, "H4": -0.01, "O5": -1.08, "H6": 0.5}, "work_function_eV": {"the_layer_alone": 3.34, "with_it": 3.37}, "wavenumbers_cm-1": "65 74 95 106 144 156 574 1011 1056 1136 1318 1422 1440 1456 2890 2938 3008 3308", "to_the_nearest_spectators_Å": ["H6–H(l) 2.26", "O5–H(l) 2.33", "O5–H(l) 2.67"], "structure_Å": "C1 0.00 0.00 4.35; H2 0.11 -0.47 5.33; H3 -0.99 0.49 4.31; H4 0.78 0.77 4.24; O5 0.13 -1.04 3.38; H6 0.04 -0.66 2.46; H(l) -2.19 -0.30 2.46; H(l) 2.07 -0.10 2.50; H(l) 1.65 -3.02 2.44"}, "notes": ["Some of the clean face's values are from a cell of another width.", "CH3OH* is bound differently on the clean face (O to 1 Mo), so the two faces' values are of unlike states."], "run_times": ["a search for a fragment's layers with the learned potential PET-MAD (244 atoms): 8,285 s on 16 vCPUs (AMD EPYC).", "anneals by molecular dynamics, and relaxations with a learned potential, and not DFT (164 atoms): 132 s on one shared H100.", "relaxations with a learned potential, and not DFT, 2 runs (164 to 170 atoms): 2 s each on one shared H100.", "rev-vdW-DF2 relaxation of a slab in our DFT code, 8 runs (164 to 170 atoms): 325 to 1,121 s each on 16 vCPUs (AMD EPYC, Intel Xeon).", "a run of our DFT code that needed more memory, 2 runs (164 to 170 atoms): 302 to 347 s each on 16 vCPUs (AMD EPYC).", "rev-vdW-DF2 single point on a slab in our DFT code, with a search for lower electronic states, 2 runs (164 to 170 atoms): 267 to 299 s each on 32 vCPUs (AMD EPYC).", "a search for a fragment's poses with the learned potential PET-MAD (106 atoms): 229 s on 16 vCPUs (AMD EPYC).", "a search for a fragment's poses among spectators with the learned potential PET-MAD (170 atoms): 1,326 s on 16 vCPUs (Intel Xeon).", "rev-vdW-DF2 single point on a slab in our DFT code, with a search for lower electronic states, 2 runs (164 atoms): 218 to 1,869 s each on 16 vCPUs (Intel Xeon).", "r²SCAN+rVV10 single point on a slab in our DFT code, with a search for lower electronic states, 2 runs (164 to 170 atoms): 370 to 633 s each on 16 vCPUs (AMD EPYC, Intel Xeon).", "optB88-vdW single point on a slab in our DFT code, with a search for lower electronic states, 2 runs (164 to 170 atoms): 126 to 138 s each on 16 vCPUs (AMD EPYC).", "RPBE single point on a slab in our DFT code, with a search for lower electronic states, 2 runs (164 to 170 atoms): 95 to 348 s each on 16 vCPUs (AMD EPYC, Intel Xeon).", "rev-vdW-DF2 force constants of an adsorbate by finite differences in our DFT code (170 atoms): 1,366 s on 16 vCPUs (AMD EPYC)."]}